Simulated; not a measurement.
{"series": "Guests put into the same voids of amorphous W₃₉Si₂₃N₃₈, in which only the guest changes", "guest": "Y", "host": "amorphous W₃₉Si₂₃N₃₈", "what": "One extra Y atom, put in turn into each cell's roomiest void and the roomiest that lies 4.5 Å or more from that, and the lowest way that was found out of the place in which it comes to rest. That can be the site of a host atom, which it has pushed away. These are single hops, often uphill or with neighbours moving too, and not a path across the film.", "method": "Plane-wave PAW DFT in our DFT code, in neutral cells at the host's own lattice, with a Gaussian smearing of 0.1 eV and no vibrational terms. r²SCAN relaxed the atoms to about 0.025 eV/Å, and ran climbing-image elastic bands to 0.06, at the one k-point (¼, ¼, ¼) and without the program's default test that a top has only one unstable direction. Its energies are single points with a search for lower electronic states, on a shifted 2×2×2 mesh, with a smooth cutoff centred on 510 eV, and are extrapolated to no smearing. PBEsol and RPBE have the same structures, scaled to the host's volume in that functional, with no relaxation or search of their own, so a very low barrier can come out negative. They start from r²SCAN's state, or for a foreign guest from V to Ni afresh, with a moment on it.", "search": "The learned potential PET-MAD-S 1.6 let the guest fall, up to six times, to any lower state that it found within 2 Å or behind a barrier under 0.3 eV. It then pulled it in up to 16 directions until it rested in a well 2 Å or more away, and relaxed up to six of those paths. r²SCAN ran up to four of the lowest. From r²SCAN's start, another learned potential then made bands to up to 32 points around the guest, and r²SCAN ran up to three of the lowest. Where r²SCAN met a lower start, both searches proposed again from there, for up to six rounds in all. r²SCAN's lowest band from the last start that moves the guest 1.8 Å or more is given, with any that ends in a well preferred.", "definitions": "The solution energy is the cell's with the guest, less the host's and that of an atom of the guest's element. Where the host relaxed to a lower state once the guest was taken out, that state is the reference (host_settled_by_eV). The barrier is the path's top over its start, and the top over the element is the sum of those two. Any settling of the glass along the path counts in its top and end. Where the guest's resting place includes the chief moves of a still lower state, which the same cell reached once a guest was taken out in another run, that one is the reference (host_settled_in_another_run_by_eV). An element's reference is its crystal, relaxed in each functional: hexagonal close-packed Y (μB an atom: 0.7 in r²SCAN, though the real metal is no magnet). A rate is (kT/h) exp(−barrier/kT), with that prefactor assumed, for a guest that is already at the start. It ignores the hop back, and so is no rate of diffusion. Neighbours lie within 0.45 Å of the sum of the two covalent radii. Charges and volumes are Bader's, and are null where the program warned of unstable basins at or beside the guest, and for Be, whose charges proved erratic. Moments are Hirshfeld's, and in a host that is otherwise no magnet a small one on the cell alone may be an artefact. atoms_near lists those within 3.6 Å of the guest, by their x, y and z from it in Å. band is at the one k-point, and gives each image's distance of the guest from its start in Å, and its energy in eV. Of the other bands, an unfinished one was usually stopped as too high, so its top is no saddle, and one to no well ends under 0.05 eV below its top. band's_warnings are the program's own codes. estimated_change_at_a_relaxed_volume_eV comes from the pressures and the bulk modulus, and isn't included in any value.", "lab_check": "This missed its check. It rests on three loose measurements of Cu's activation energy, with a mark of 25% on average. The last probably includes the energy of solution, and our mean top over the element is 58% under it. We found no value that we could use for amorphous Ta–N, Ta–Si–N, Ti–Si–N, W–N or a carbide. In 32 scored cases in metallic glasses the same barrier was on average 53% off, and too low in all. So these single hops' barriers and rates shouldn't be taken for those of long-range diffusion. No solution energy was checked.", "known_errors": "Sites differ, so in nitrides and carbides a case's mean solution energy has a standard error of about 0.24 eV (34% of its typical size), and its mean barrier one of 0.23 eV (18%). In other hosts those are 0.16 eV (26%) and 0.18 eV (16%). A missed path leaves a barrier too high, and a missed site leaves a solution energy too high and usually its barrier too low. A settling of the glass that no run exposed counts as binding, and leaves a solution energy too low. The later rounds of the search lowered the first round's top by over 0.1 eV in 161 of 791 voids. In 5% of hops the motion across the top is chiefly the host's, so the barrier of the guest's own step may differ. In 15 cases, a search twice as hard from another seed moved 90 solution energies by a mean of 0.24 eV (31% of their mean size): 22 down and 14 up by over 0.1 eV, and at worst by 2.0. It moved 88 barriers by a mean of 0.29 eV (22% of their mean size): 22 down and 24 up by over 0.1 eV, and at worst by 2.5. It moved those 15 cases' mean barriers by a mean of 0.16 eV (12% of their mean size). Going from the one k-point to the mesh moved 1309 barriers of voids and vacancies by a mean of 0.05 eV (5% of their mean size), and a 3×3×3 mesh then moved 16 voids' barriers by a mean of 0.02 eV (1% of their mean size). VASP's r²SCAN, on the same structures, differed from 23 barriers by a mean of 0.005 eV (0.5% of their mean size). The test of a top's order left 13 voids' barriers unchanged, 12 of them in metallic glasses. Three more, in trial cells of nitrides, gave no comparison, as the repeat found a lower start. No larger cell was tried.", "the_host": {"cells": "3 periodic cells with no surface, chosen from four or five for a low energy and no strong Bragg peak, though so small a cell can be partly ordered or demixed. Learned potentials quenched them from the melt (NEP89, under 1 GPa, at about 7 and 30 K/ps), with springs to keep hot anions from pairing. The learned PET-MAD-S 1.6 annealed each briefly and kept whichever of 330 or more local disturbances, swaps of unlike atoms among them, lowered it, and r²SCAN relaxed it to about zero stress. Such a glass can still settle further, and a deposited film can be more porous, less pure or crystalline.", "atoms_in_a_cell": {"N": 43, "Si": 26, "W": 43}, "in_r²SCAN_without_spin": {"density_g_cm3": 10.99, "one_cell's_rough_bulk_modulus_GPa": 190, "states_at_the_Fermi_level_per_eV_and_atom": 0.27, "mean_Bader_charges_e": {"N": -1.89, "Si": 1.61, "W": 0.91}}}, "over_the_voids": {"solution_energy_eV": {"count": 6, "mean": {"r²SCAN": -2.4, "PBEsol": -2.52, "RPBE": -2.07}, "r²SCAN's_range": [-3.27, -0.99], "r²SCAN's_standard_error": 0.37, "methods'_agreement_beyond_0.05_eV": {"on_each_member's_sign": {"agree": 6, "disagree": 0}, "on_each_pair's_order": {"agree": 13, "disagree": 1, "too_close_to_tell": 1}}}, "barrier_eV": {"count": 6, "mean": {"r²SCAN": 2.69, "PBEsol": 2.56, "RPBE": 2.39}, "r²SCAN's_range": [1.32, 3.58], "r²SCAN's_standard_error": 0.31, "methods'_agreement_beyond_0.05_eV": {"on_each_member's_sign": {"agree": 6, "disagree": 0}, "on_each_pair's_order": {"agree": 9, "disagree": 5, "too_close_to_tell": 1}}}, "top_over_the_element_eV": {"count": 6, "mean": {"r²SCAN": 0.29, "PBEsol": 0.04, "RPBE": 0.32}, "r²SCAN's_range": [-0.27, 1.6], "r²SCAN's_standard_error": 0.29, "methods'_agreement_beyond_0.05_eV": {"on_each_member's_sign": {"agree": 4, "disagree": 1, "too_close_to_tell": 1}, "on_each_pair's_order": {"agree": 11, "disagree": 2, "too_close_to_tell": 2}}}}, "voids": [{"cell": 1, "solution_energy_eV": {"r²SCAN": -2.96, "PBEsol": -2.77, "RPBE": -2.71}, "barrier_eV": {"r²SCAN": 2.75, "PBEsol": 2.53, "RPBE": 2.5}, "top_over_the_element_eV": {"r²SCAN": -0.22, "PBEsol": -0.24, "RPBE": -0.21}, "end_over_start_eV": {"r²SCAN": 1.5, "PBEsol": 1.4, "RPBE": 1.2}, "log10_of_the_hop's_rate_per_s": {"100 °C": {"r²SCAN": -24.2, "PBEsol": -21.3, "RPBE": -20.8, "spread": 3.4}, "400 °C": {"r²SCAN": -7.4, "PBEsol": -5.8, "RPBE": -5.5, "spread": 1.9}}, "in_r²SCAN": {"start's_distance_from_the_void_Å": 0.6, "at_the_start": {"neighbours": {"N": {"count": 4, "shortest_Å": 2.26, "mean_Å": 2.45}, "Si": {"count": 5, "shortest_Å": 3.03, "mean_Å": 3.16}, "W": {"count": 6, "shortest_Å": 3.0, "mean_Å": 3.52}}, "charge_e": 2.0, "volume_Å³": 14.3, "moment_μB": 0.0, "atoms_near": "N 0.62 1.02 -1.92; N -0.76 -2.22 0.11; N 1.61 1.04 1.55; N -1.71 2.05 -0.53; W -1.95 1.76 1.45; Si -2.43 -0.68 1.67; Si 0.46 2.30 1.98; Si -0.83 -2.48 -1.64; N 0.86 -2.48 -1.71; Si 2.83 1.42 0.24; N -1.53 -1.19 -2.52; N 3.20 -0.30 -0.04; N 1.72 2.73 -0.30; N 0.66 -1.01 3.12; W 1.09 -3.19 0.32; Si 1.52 0.24 -3.10; W -0.96 2.27 -2.44; W -0.17 3.49 -0.08; Si 1.97 0.08 2.90"}, "host_atoms_displaced_over_1_Å_at_the_start": {"Si": 1, "W": 2}, "rise_in_the_cell's_pressure_on_insertion_GPa": 3.94, "estimated_change_at_a_relaxed_volume_eV": {"solution_energy": -0.44, "barrier": -0.23}, "at_the_top": {"neighbours": {"N": {"count": 6, "shortest_Å": 2.23, "mean_Å": 2.41}, "Si": {"count": 4, "shortest_Å": 2.55, "mean_Å": 2.87}, "W": {"count": 3, "shortest_Å": 3.14, "mean_Å": 3.18}}, "charge_e": 1.95, "volume_Å³": 13.0, "moment_μB": 0.0, "atoms_near": "N -2.12 -0.29 0.62; N -0.73 2.17 -0.09; N 1.51 0.88 -1.63; N 2.20 -0.20 0.97; Si 2.39 -0.34 -0.82; N 0.00 -1.96 1.66; N 1.47 -1.84 -1.05; Si -2.23 1.48 0.35; Si 0.51 -2.79 0.16; W 0.04 2.32 -2.11; W 1.48 -0.84 2.68; W -1.52 -0.80 2.74; N -0.98 -3.14 -0.65; Si -0.41 -0.43 -3.34; Si 0.32 1.36 3.19"}, "moving_most_across_the_top": "the guest", "at_the_end": {"neighbours": {"N": {"count": 4, "shortest_Å": 2.24, "mean_Å": 2.31}, "Si": {"count": 6, "shortest_Å": 2.66, "mean_Å": 3.03}, "W": {"count": 5, "shortest_Å": 3.26, "mean_Å": 3.49}}, "charge_e": 1.91, "volume_Å³": 13.4, "moment_μB": 0.0}, "jump_Å": 5.61, "neighbours_left_behind": 14, "other_atoms_that_moved_over_1_Å": [], "band": [[0.0, 0.0], [0.1, 0.25], [0.8, 0.23], [1.2, 0.25], [1.9, 1.15], [2.9, 2.63], [3.8, 2.69], [4.8, 1.85], [5.3, 1.48], [5.6, 1.65], [5.6, 1.57]], "band's_warnings": ["neb_end_point"], "other_bands'_tops_eV": ["2.69", "2.69", "2.69", "3.40 (unfinished)"], "moved_with_spin": false, "rise_in_the_cell's_pressure_from_start_to_top_GPa": 1.02}}, {"cell": 1, "took_the_site_of_a_host_atom": "N", "solution_energy_eV": {"r²SCAN": -3.27, "PBEsol": -3.12, "RPBE": -3.0}, "barrier_eV": {"r²SCAN": 3.58, "PBEsol": 3.28, "RPBE": 3.15}, "top_over_the_element_eV": {"PBEsol": 0.15, "RPBE": 0.14}, "end_over_start_eV": {"PBEsol": 2.69, "RPBE": 2.51}, "log10_of_the_hop's_rate_per_s": {"100 °C": {"r²SCAN": -35.4, "PBEsol": -31.3, "RPBE": -29.6, "spread": 5.8}, "400 °C": {"r²SCAN": -13.6, "PBEsol": -11.4, "RPBE": -10.4, "spread": 3.2}}, "host_settled_in_another_run_by_eV": {"r²SCAN": 0.94}, "in_r²SCAN": {"start's_distance_from_the_void_Å": 2.6, "at_the_start": {"neighbours": {"N": {"count": 7, "shortest_Å": 2.25, "mean_Å": 2.47}, "Si": {"count": 4, "shortest_Å": 2.93, "mean_Å": 3.07}, "W": {"count": 4, "shortest_Å": 3.2, "mean_Å": 3.53}}, "charge_e": 2.05, "volume_Å³": 13.0, "moment_μB": 0.0, "atoms_near": "N -0.82 -0.21 -2.08; N 1.20 1.83 0.78; N 1.84 -1.06 1.02; N -1.80 0.51 1.53; N -1.41 -2.01 0.47; N 0.79 -2.29 -1.21; N -0.87 2.41 -0.98; Si 2.28 -1.79 -0.47; Si -2.72 -0.98 1.02; Si 0.12 3.08 0.31; Si -0.31 -3.14 -0.23; W -0.59 1.47 -2.78; W -0.47 -0.06 3.18; Si -1.03 -2.60 2.15; Si -2.37 2.19 1.51"}, "host_atoms_displaced_over_1_Å_at_the_start": {"N": 4, "Si": 2, "W": 4}, "rise_in_the_cell's_pressure_on_insertion_GPa": 3.62, "estimated_change_at_a_relaxed_volume_eV": {"solution_energy": -0.43, "barrier": -0.26}, "at_the_top": {"neighbours": {"N": {"count": 7, "shortest_Å": 2.22, "mean_Å": 2.41}, "Si": {"count": 5, "shortest_Å": 2.67, "mean_Å": 2.88}, "W": {"count": 3, "shortest_Å": 2.98, "mean_Å": 3.35}}, "charge_e": 2.01, "volume_Å³": 12.1, "moment_μB": 0.0, "atoms_near": "N -1.48 -1.47 0.76; N 1.74 -0.76 -1.15; N -0.91 -0.71 -2.02; N -0.94 2.01 1.13; N 1.57 1.96 -0.20; N 0.55 -0.07 2.46; N -0.81 1.88 -1.50; Si 0.02 2.66 -0.20; Si -0.32 -1.70 2.10; Si -2.37 -1.08 -1.24; Si 0.09 1.66 2.45; W 2.11 0.87 -1.92; Si -0.52 0.90 -3.00; N 0.91 -2.72 1.47; W 0.91 -1.80 -2.65; N -3.41 -0.08 -0.39"}, "moving_most_across_the_top": "Si, 2.9 Å from the guest", "at_the_end": {"neighbours": {"N": {"count": 8, "shortest_Å": 2.15, "mean_Å": 2.51}, "Si": {"count": 5, "shortest_Å": 2.69, "mean_Å": 2.95}, "W": {"count": 4, "shortest_Å": 3.09, "mean_Å": 3.47}}, "charge_e": 2.04, "volume_Å³": 12.2, "moment_μB": 0.0}, "jump_Å": 3.03, "neighbours_left_behind": 10, "other_atoms_that_moved_over_1_Å": ["Si 1.1"], "band": [[0.0, 0.0], [0.1, 0.15], [0.5, 1.0], [0.9, 2.47], [1.4, 3.28], [1.8, 3.26], [2.2, 3.26], [2.5, 3.32], [2.7, 3.56], [2.8, 3.08], [3.0, 2.85]], "other_bands'_tops_eV": ["4.01", "4.93", "6.79 (unfinished)", "3.77 (unfinished)"], "moved_with_spin": false, "rise_in_the_cell's_pressure_from_start_to_top_GPa": 1.13}}, {"cell": 2, "solution_energy_eV": {"r²SCAN": -2.97, "PBEsol": -3.02, "RPBE": -2.33}, "barrier_eV": {"r²SCAN": 2.87, "PBEsol": 2.74, "RPBE": 2.49}, "top_over_the_element_eV": {"r²SCAN": -0.11, "PBEsol": -0.28, "RPBE": 0.16}, "end_over_start_eV": {"r²SCAN": 1.78, "PBEsol": 1.64, "RPBE": 1.56}, "log10_of_the_hop's_rate_per_s": {"100 °C": {"r²SCAN": -25.8, "PBEsol": -24.1, "RPBE": -20.8, "spread": 5.0}, "400 °C": {"r²SCAN": -8.3, "PBEsol": -7.4, "RPBE": -5.5, "spread": 2.8}}, "in_r²SCAN": {"start's_distance_from_the_void_Å": 0.2, "at_the_start": {"neighbours": {"N": {"count": 5, "shortest_Å": 2.22, "mean_Å": 2.41}, "Si": {"count": 6, "shortest_Å": 2.89, "mean_Å": 3.05}, "W": {"count": 1, "shortest_Å": 3.39, "mean_Å": 3.39}}, "charge_e": 2.04, "volume_Å³": 13.4, "moment_μB": 0.0, "cell's_moment_μB": 0.6, "atoms_near": "N 0.23 0.18 -2.20; N 1.71 0.24 1.56; N 0.54 2.30 -0.50; N -2.38 -0.86 -0.10; N -1.55 1.68 1.17; Si 0.23 -2.88 0.07; Si -2.75 0.86 0.18; Si -0.28 2.78 0.95; Si 1.10 -1.17 2.53; N -0.60 -1.23 2.77; Si -1.21 0.95 -2.76; N -2.40 1.50 -1.45; W 1.50 2.01 -2.28; Si -2.33 -2.27 1.10; Si 2.20 1.93 1.88; Si 3.25 -0.72 1.05; Si 1.08 -0.92 -3.19"}, "host_atoms_displaced_over_1_Å_at_the_start": {}, "rise_in_the_cell's_pressure_on_insertion_GPa": 0.74, "estimated_change_at_a_relaxed_volume_eV": {"solution_energy": -0.02, "barrier": -0.1}, "at_the_top": {"neighbours": {"N": {"count": 6, "shortest_Å": 2.19, "mean_Å": 2.5}, "Si": {"count": 6, "shortest_Å": 2.71, "mean_Å": 2.97}, "W": {"count": 2, "shortest_Å": 3.47, "mean_Å": 3.69}}, "charge_e": 2.01, "volume_Å³": 13.9, "moment_μB": 0.0, "atoms_near": "N 0.08 -1.80 1.25; N -1.24 1.66 -0.83; N 2.25 -0.34 -0.18; N 1.15 2.06 0.51; Si 1.83 -1.83 0.78; Si 0.27 2.52 -0.95; N -1.92 -1.24 -1.83; Si -2.37 0.53 -1.69; N -0.05 0.23 2.95; Si 2.69 1.37 0.13; Si -0.73 -1.32 2.68; N 1.09 2.03 -2.36; Si -1.82 -2.69 -0.67; N -3.29 0.41 -0.17; W -2.53 2.20 0.86; N -0.99 2.97 1.77; N -2.47 -0.90 2.46"}, "moving_most_across_the_top": "the guest", "at_the_end": {"neighbours": {"N": {"count": 6, "shortest_Å": 2.25, "mean_Å": 2.35}, "Si": {"count": 6, "shortest_Å": 2.79, "mean_Å": 2.93}, "W": {"count": 2, "shortest_Å": 3.12, "mean_Å": 3.16}}, "charge_e": 1.96, "volume_Å³": 12.3, "moment_μB": 0.0}, "jump_Å": 2.99, "neighbours_left_behind": 8, "other_atoms_that_moved_over_1_Å": [], "band": [[0.0, 0.0], [0.1, 0.24], [0.4, 0.6], [1.1, 2.0], [1.9, 2.88], [2.5, 2.45], [2.8, 2.16], [3.0, 1.76]], "other_bands'_tops_eV": ["3.58", "2.67 (to no well)", "3.07 (to no well)"], "moved_with_spin": false, "rise_in_the_cell's_pressure_from_start_to_top_GPa": 1.36}}, {"cell": 2, "solution_energy_eV": {"r²SCAN": -1.59, "PBEsol": -1.93, "RPBE": -1.3}, "barrier_eV": {"r²SCAN": 1.32, "PBEsol": 1.41, "RPBE": 1.18}, "top_over_the_element_eV": {"r²SCAN": -0.27, "PBEsol": -0.51, "RPBE": -0.12}, "end_over_start_eV": {"r²SCAN": 1.23, "PBEsol": 1.38, "RPBE": 1.15}, "log10_of_the_hop's_rate_per_s": {"100 °C": {"r²SCAN": -4.9, "PBEsol": -6.2, "RPBE": -3.0, "spread": 3.2}, "400 °C": {"r²SCAN": 3.3, "PBEsol": 2.6, "RPBE": 4.3, "spread": 1.7}}, "in_r²SCAN": {"start's_distance_from_the_void_Å": 1.0, "at_the_start": {"neighbours": {"N": {"count": 4, "shortest_Å": 2.28, "mean_Å": 2.36}, "Si": {"count": 2, "shortest_Å": 2.74, "mean_Å": 2.92}, "W": {"count": 10, "shortest_Å": 2.85, "mean_Å": 3.27}}, "charge_e": 1.69, "volume_Å³": 12.7, "moment_μB": 0.0, "cell's_moment_μB": 0.5, "atoms_near": "N -1.00 1.26 1.62; N -1.60 -0.38 -1.65; N 1.09 -1.19 1.77; N 1.13 2.17 0.02; Si -1.23 1.41 -2.00; W 1.59 -1.34 -1.94; W 0.30 0.27 2.88; W -0.29 -2.67 1.15; Si -2.54 1.56 0.83; W 1.26 2.00 -2.01; W 2.63 -1.75 0.48; W -0.96 -2.57 -1.73; N -2.24 2.21 -0.78; W 0.19 2.88 1.58; N -3.46 0.11 0.60"}, "host_atoms_displaced_over_1_Å_at_the_start": {}, "rise_in_the_cell's_pressure_on_insertion_GPa": 1.55, "estimated_change_at_a_relaxed_volume_eV": {"solution_energy": -0.06, "barrier": -0.11}, "at_the_top": {"neighbours": {"N": {"count": 5, "shortest_Å": 2.25, "mean_Å": 2.47}, "Si": {"count": 1, "shortest_Å": 3.44, "mean_Å": 3.44}, "W": {"count": 8, "shortest_Å": 2.81, "mean_Å": 3.1}}, "charge_e": 1.71, "volume_Å³": 13.0, "moment_μB": 0.0, "atoms_near": "N -0.11 -1.91 1.17; N 0.19 2.14 -0.72; N -2.05 0.73 0.74; N 2.53 -0.27 0.35; W 2.18 1.58 -0.81; W 1.47 -2.41 -0.28; W -1.03 2.53 0.89; W -1.86 -0.96 1.99; N 1.31 0.33 2.64; W 0.20 1.53 -2.74; W 0.29 -1.80 -2.60; Si -2.20 0.77 -2.53; W -1.50 -3.14 0.34; Si 2.85 -0.08 2.03; W 0.41 2.08 2.88"}, "moving_most_across_the_top": "the guest", "at_the_end": {"neighbours": {"N": {"count": 5, "shortest_Å": 2.23, "mean_Å": 2.35}, "Si": {"count": 1, "shortest_Å": 3.12, "mean_Å": 3.12}, "W": {"count": 9, "shortest_Å": 2.75, "mean_Å": 3.22}}, "charge_e": 1.73, "volume_Å³": 12.5, "moment_μB": 0.0}, "jump_Å": 1.97, "neighbours_left_behind": 6, "other_atoms_that_moved_over_1_Å": ["W 1.4"], "band": [[0.0, 0.0], [0.1, 0.26], [0.1, 0.52], [0.2, 0.37], [0.5, 0.78], [1.0, 1.24], [1.4, 1.28], [2.0, 1.22]], "other_bands'_tops_eV": ["3.30", "3.34", "3.55 (unfinished)", "5.03 (unfinished)", "5.69 (unfinished)"], "moved_with_spin": false, "rise_in_the_cell's_pressure_from_start_to_top_GPa": 1.06}}, {"cell": 3, "doubts": ["Some of these results are doubtful; see the notes after them."], "solution_energy_eV": {"r²SCAN": -2.61, "PBEsol": -2.81, "RPBE": -2.04}, "barrier_eV": {"r²SCAN": 3.04, "PBEsol": 2.8, "RPBE": 2.41}, "top_over_the_element_eV": {"r²SCAN": 0.43, "PBEsol": -0.01, "RPBE": 0.37}, "end_over_start_eV": {"r²SCAN": 1.85, "PBEsol": 1.74, "RPBE": 1.53}, "log10_of_the_hop's_rate_per_s": {"100 °C": {"r²SCAN": -28.2, "PBEsol": -24.9, "RPBE": -19.7, "spread": 8.5}, "400 °C": {"r²SCAN": -9.6, "PBEsol": -7.8, "RPBE": -4.9, "spread": 4.7}}, "host_settled_by_eV": {"r²SCAN": 0.65}, "in_r²SCAN": {"start's_distance_from_the_void_Å": 1.4, "at_the_start": {"neighbours": {"N": {"count": 7, "shortest_Å": 2.26, "mean_Å": 2.51}, "Si": {"count": 2, "shortest_Å": 2.75, "mean_Å": 2.78}, "W": {"count": 4, "shortest_Å": 2.99, "mean_Å": 3.16}}, "charge_e": 1.98, "volume_Å³": 13.2, "moment_μB": 0.0, "atoms_near": "N -0.95 0.95 1.82; N 0.68 0.38 -2.19; N 0.96 -0.98 1.90; N 1.77 -1.55 -0.93; N -2.11 -1.37 0.46; N 2.05 1.48 0.67; Si 0.73 -1.40 -2.25; Si -1.95 -0.46 1.96; N -0.76 -2.12 -1.86; W 1.87 1.74 -1.55; W 0.92 1.31 2.53; W 1.68 -2.69 0.79; N -1.39 3.01 -0.52; W -1.02 -3.25 -0.15; Si -3.38 -0.69 -0.57; N -3.36 1.01 -0.44"}, "host_atoms_displaced_over_1_Å_at_the_start": {}, "rise_in_the_cell's_pressure_on_insertion_GPa": 1.4, "estimated_change_at_a_relaxed_volume_eV": {"solution_energy": -0.08, "barrier": -0.35}, "at_the_top": {"neighbours": {"N": {"count": 7, "shortest_Å": 2.08, "mean_Å": 2.44}, "Si": {"count": 5, "shortest_Å": 2.69, "mean_Å": 2.91}, "W": {"count": 1, "shortest_Å": 3.27, "mean_Å": 3.27}}, "charge_e": 2.07, "volume_Å³": 13.1, "moment_μB": 0.0, "atoms_near": "N -0.23 -0.88 1.87; N 0.43 1.68 -1.44; N -0.95 1.99 0.97; N 1.03 -1.09 -1.98; N -1.65 -0.59 -1.82; N 1.69 1.69 1.18; Si -0.47 -1.86 -1.88; N -0.42 -2.65 -0.27; Si 0.49 2.64 0.33; Si -0.27 -2.47 1.46; Si 1.34 0.47 -2.50; W -1.47 1.40 -2.56; Si -0.90 -0.24 3.24; N -2.82 1.64 -0.97; Si -2.58 2.35 0.55"}, "moving_most_across_the_top": "the guest", "at_the_end": {"neighbours": {"N": {"count": 7, "shortest_Å": 2.16, "mean_Å": 2.46}, "Si": {"count": 6, "shortest_Å": 2.82, "mean_Å": 2.99}, "W": {"count": 3, "shortest_Å": 3.03, "mean_Å": 3.3}}, "charge_e": 2.01, "volume_Å³": 12.3, "moment_μB": 0.0}, "jump_Å": 5.06, "neighbours_left_behind": 13, "other_atoms_that_moved_over_1_Å": ["Si 1.2"], "band": [[0.0, 0.0], [0.8, 0.31], [1.1, 0.8], [1.4, 0.25], [1.9, 0.75], [2.4, 0.98], [3.0, 2.27], [3.9, 3.15], [4.5, 2.84], [4.9, 2.12], [5.1, 1.92]], "proposed_paths_that_gave_no_band": 1, "moved_with_spin": false, "rise_in_the_cell's_pressure_from_start_to_top_GPa": 2.46}, "notes_on_the_results": {"doubts": ["The guest was still finding lower places when its search ended, so fewer ways out of the last were tried.", "The host settled by 0.7 eV around this guest, so its cell is no longer quite the one that other guests met."]}}, {"cell": 3, "solution_energy_eV": {"r²SCAN": -0.99, "PBEsol": -1.46, "RPBE": -1.04}, "barrier_eV": {"r²SCAN": 2.59, "PBEsol": 2.58, "RPBE": 2.63}, "top_over_the_element_eV": {"r²SCAN": 1.6, "PBEsol": 1.12, "RPBE": 1.6}, "end_over_start_eV": {"r²SCAN": 2.46, "PBEsol": 2.29, "RPBE": 2.54}, "log10_of_the_hop's_rate_per_s": {"100 °C": {"r²SCAN": -22.1, "PBEsol": -22.0, "RPBE": -22.7, "spread": 0.7}, "400 °C": {"r²SCAN": -6.3, "PBEsol": -6.2, "RPBE": -6.6, "spread": 0.4}}, "in_r²SCAN": {"start's_distance_from_the_void_Å": 1.2, "at_the_start": {"neighbours": {"N": {"count": 4, "shortest_Å": 2.25, "mean_Å": 2.34}, "Si": {"count": 5, "shortest_Å": 2.82, "mean_Å": 3.07}, "W": {"count": 7, "shortest_Å": 3.2, "mean_Å": 3.48}}, "charge_e": 1.92, "volume_Å³": 13.4, "moment_μB": 0.0, "atoms_near": "N 0.77 0.71 1.99; N 0.97 -2.04 0.41; N -0.43 2.10 -1.03; N -1.61 -1.37 -1.21; Si -2.75 -0.21 -0.58; Si -0.33 -1.68 -2.28; Si 0.50 1.65 -2.58; Si 2.48 0.11 1.94; W -1.01 1.66 2.55; W 1.81 -0.58 -2.64; W 2.99 -1.30 -0.01; Si 0.23 -3.39 -0.42; W -2.39 1.82 -1.87; Si 0.69 3.38 -0.81"}, "host_atoms_displaced_over_1_Å_at_the_start": {"N": 2, "Si": 1, "W": 2}, "rise_in_the_cell's_pressure_on_insertion_GPa": 4.6, "estimated_change_at_a_relaxed_volume_eV": {"solution_energy": -0.49, "barrier": 0.13}, "at_the_top": {"neighbours": {"N": {"count": 5, "shortest_Å": 2.32, "mean_Å": 2.5}, "Si": {"count": 5, "shortest_Å": 2.77, "mean_Å": 2.98}, "W": {"count": 7, "shortest_Å": 2.84, "mean_Å": 3.31}}, "charge_e": 1.75, "volume_Å³": 12.7, "moment_μB": 0.0, "atoms_near": "N 0.46 -1.91 -1.24; N -0.02 0.74 -2.36; N -1.27 -1.73 1.31; N -2.15 -0.80 -1.19; N 2.45 0.25 -0.79; Si 1.14 -2.52 0.22; Si -0.80 2.14 -1.58; W -0.52 1.95 2.00; W -2.65 1.15 -0.07; Si 2.03 -1.17 -1.79; Si -1.18 -2.07 -1.79; W 1.57 -0.45 2.69; W -2.49 -0.34 2.19; W 3.10 -1.27 0.56; Si 3.12 1.24 0.63"}, "moving_most_across_the_top": "Si, 2.8 Å from the guest", "at_the_end": {"neighbours": {"N": {"count": 5, "shortest_Å": 2.25, "mean_Å": 2.49}, "Si": {"count": 5, "shortest_Å": 2.87, "mean_Å": 3.02}, "W": {"count": 7, "shortest_Å": 2.87, "mean_Å": 3.31}}, "charge_e": 1.78, "volume_Å³": 12.7, "moment_μB": 0.0}, "jump_Å": 3.18, "neighbours_left_behind": 9, "other_atoms_that_moved_over_1_Å": ["Si 2.7", "Si 1.7", "W 1.5"], "band": [[0.0, 0.0], [0.0, 0.09], [0.5, 0.4], [1.4, 0.82], [1.6, 0.9], [1.8, 0.95], [1.9, 1.14], [2.1, 1.89], [2.6, 2.31], [3.0, 2.54], [3.2, 2.43]], "other_bands'_tops_eV": ["5.43", "2.79 (unfinished)", "3.24 (unfinished)"], "moved_with_spin": false, "rise_in_the_cell's_pressure_from_start_to_top_GPa": -0.66}}], "run_times": ["a search for paths on the learned potential PET-MAD-S 1.6 (113 atoms): 7,207 s on 16 vCPUs (AMD EPYC).", "r²SCAN relaxations and elastic bands in our DFT code, for a guest in a void, 19 runs (113 atoms): 20 to 200 s each on one H100.", "searches for saddles and their ends with a learned potential, and not DFT, 8 runs (113 atoms): 23 to 103 s each on one shared H100.", "a search for paths on the learned potential PET-MAD-S 1.6, 5 runs (113 atoms): 962 to 2,203 s each on 4 vCPUs (AMD EPYC).", "searches for lower electronic states, and single points in r²SCAN, PBEsol and RPBE, in our DFT code, 9 runs (112 to 113 atoms): 30 to 148 s each on one H100.", "r²SCAN relaxation of an element's crystal in our DFT code (2 atoms): 22 s on 8 vCPUs (AMD EPYC).", "PBEsol relaxation of an element's crystal in our DFT code (2 atoms): 14 s on 8 vCPUs (AMD EPYC).", "RPBE relaxation of an element's crystal in our DFT code (2 atoms): 13 s on 8 vCPUs (AMD EPYC).", "searches for lower electronic states, and single points in r²SCAN, PBEsol and RPBE, in our DFT code, 2 runs (112 atoms): 32 s each on one H200."]}